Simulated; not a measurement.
{"formula": "C5H5CuN3O5", "space_group": "Pnma", "property": "effective masses", "method": {"name": "r²SCAN+rVV10 without spin–orbit coupling or phonons, as the bare bands' conductivity masses, averaged over each edge's carriers at 300 K", "program": "The DFT code and BoltzTraP2 26.3.1"}, "notes": ["The layers lie in the ab plane.", "A carrier's mass is the harmonic mean over directions.", "The distance to the next band is the least at one k-point, among the states within 0.1 eV of the edge.", "The moments are held in their order, which a real crystal may have lost at 300 K. Another order, even of nearly the same energy, can halve or double a heavy mass.", "Values are capped at 50 mₑ. A heavier mass is only rough, and the interpolation's noise can make it far too light.", "The remaining notes are on the crystal's structure and ground state.", "Without a U, the gap in r²SCAN+rVV10 of a compound with moments on an open d shell can be several times too narrow.", "r²SCAN+rVV10 can choose the wrong magnetic order, or give one to a crystal that really has none."], "caution": "Some of these results are doubtful; see the notes after them.", "structure": {"cell": {"a": 7.657, "b": 6.66, "c": 14.728}, "sites": [["Cu", "4c", 0.1162, 0.25, 0.1796], ["C", "4c", 0.2837, 0.25, 0.3598], ["C", "8d", 0.0685, 0.6462, 0.2608], ["C", "8d", 0.1294, 0.6459, 0.1075], ["O", "4c", 0.0192, 0.25, 0.5317], ["O", "4c", 0.2361, 0.25, 0.9574], ["O", "4c", 0.2959, 0.25, 0.2741], ["O", "4c", 0.3607, 0.25, 0.0905], ["O", "4c", 0.418, 0.25, 0.4088], ["N", "4c", 0.3717, 0.25, 0.0041], ["N", "8d", 0.1017, 0.5449, 0.1841], ["H", "4c", 0.1553, 0.25, 0.3933], ["H", "8d", 0.0421, 0.5627, 0.3224], ["H", "8d", 0.1515, 0.5612, 0.046]], "relaxed_in": "r²SCAN+rVV10", "starting_structure": "a measured one from the Crystallography Open Database"}, "values": {"electron_mass_mₑ": "over 50", "electron_masses_by_direction_mₑ": {"along a": "over 50", "along c": "over 50", "along b": "over 50"}, "electron_mass_within_layers_mₑ": "over 50", "electron_density_of_states_mass_mₑ": 19, "effective_density_of_conduction_states_at_300_K_per_cm3": 2.1e+21, "distance_to_the_next_conduction_band_of_its_spin_eV": 0.0, "hole_mass_mₑ": 31, "hole_masses_by_direction_mₑ": {"along a": 19, "along b": 28, "along c": "over 50"}, "hole_mass_within_layers_mₑ": 23, "hole_density_of_states_mass_mₑ": 16, "effective_density_of_valence_states_at_300_K_per_cm3": 1.5e+21, "distance_to_the_next_valence_band_of_its_spin_eV": 0.0}, "ground_state": {"method": "r²SCAN+rVV10", "program": "dft", "energy_above_hull_meV_per_atom": 424, "magnetic_order": "antiferromagnetic"}, "notes_on_the_results": {"notes": ["Electrons: 55 mₑ along a, 66 along c and 1600 along b, with a harmonic mean of 88. Within the layers the mass runs from 55 mₑ along a to 1600 along b, with a harmonic mean of 110. Their density-of-states mass, with all bands and valleys, is 18.9 mₑ. At the edge's own wavevector, the next band of its spin lies 0.02 eV higher. Among the states within 0.1 eV of the edge, that vertical distance falls to zero.", "Holes: 19.3 mₑ along a, 27.9 along b and 97 along c, with a harmonic mean of 30.6. Within the layers the mass runs from 19.3 mₑ along a to 27.9 along b, with a harmonic mean of 22.8. Their density-of-states mass, with all bands and valleys, is 15.5 mₑ. At the edge's own wavevector, the next band of its spin lies 0.02 eV lower. Among the states within 0.1 eV of the edge, that vertical distance falls to zero.", "The gap of these bands, 1.65 eV, is well under HSE06's, 3.77, but HSE06 can overstate the gaps of such compounds, so either may be the nearer.", "The magnetic cell is twice as large as the crystal's primitive cell. That folds the bands, so the next band can be the same one, brought from another wavevector.", "A check of the slopes at some points suggests that the interpolation makes the electrons about 8% too light."], "on_the_method": {"known_error": "We have no test on magnets or on bands as narrow as its electrons' and holes', whose masses depend strongly on the functional, and whose real carriers often hop as small polarons."}}, "run_times": {"this_property": ["r²SCAN+rVV10 single point with band energies, 7 runs (152 atoms, 32 k-points, spin-polarised): from 77 s (bands at 2 k-points) to 11 min (bands at 160 k-points) on 16 vCPUs (AMD EPYC), summing to 51 min.", "BoltzTraP2, band interpolation and Boltzmann transport (152 atoms, 34 bands, 99 irreducible k-points): 5 s on 4 vCPUs (AMD EPYC).", "Together these used 13 vCPU-hours."]}}